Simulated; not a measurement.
{"formula": "NaSrAs", "space_group": "Pnma", "property": "Bader charges", "method": {"name": "r²SCAN+rVV10, with Bader's analysis of the density", "program": "our DFT code", "known_error": "In our tests on over 100 crystals, our DFT code's and VASP's mean charges of an element differed by 0.01 e in the median, and by about 0.3 e at most, in perchlorates, where our DFT code's match a calculation with all the electrons."}, "notes": ["A Bader charge is not an oxidation state: in a salt it's usually smaller, and in an alloy it also counts how the atoms share the space.", "Our own script averages the atoms' charges, and gives any maximum of the density on a bond between two like atoms of a non-metal or metalloid to those atoms.", "The remaining notes are on the crystal's structure and ground state.", "The gap in r²SCAN+rVV10 is typically 20 to 30% too narrow, by our tests."], "values": {"mean_charges_e": {"Na": 0.77, "Sr": 1.37, "As": -2.14}, "mean_basin_volumes_Å3": {"Na": 9.9, "Sr": 21.9, "As": 48.5}}, "structure": {"cell": {"a": 7.79, "b": 4.584, "c": 9.001}, "sites": [["Na", "4c", 0.1369, 0.25, 0.0614], ["Sr", "4c", 0.0353, 0.25, 0.6822], ["As", "4c", 0.2501, 0.25, 0.38]], "relaxed_in": "r²SCAN+rVV10", "starting_structure": "a guess, made by putting other elements into another crystal's structure, and relaxing or resizing it with learned potentials"}, "ground_state": {"method": "r²SCAN+rVV10", "program": "our DFT code", "energy_above_hull_meV_per_atom": 8, "magnetic_order": "none"}, "notes_on_the_results": {"notes": ["The remaining notes are on the crystal's structure and ground state.", "The crystal lies 8 meV per atom above another structure of this formula, a measured one (COD 8104016) in space group P-62m."]}, "run_times": {"this_property": ["Our DFT code, r²SCAN+rVV10 single point with Bader charges (12 atoms, 128 k-points): 43 s on 4 vCPUs (Intel Xeon)."]}}